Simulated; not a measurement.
{"what": "Modifying a surface, as before an etch: added H, on bare Cu(100)", "coverage": "16 H atoms in the cell, which is 15.8 per nm², or 1 for each (1×1) cell of the unreconstructed face", "series": "The coverage changes, through 1, 4, 8, 12, 16 and 24 in the cell.", "method": "Plane-wave PAW DFT in our DFT code, with a smooth cutoff centred on 570 eV, a Γ-centred 3×3 mesh, a dipole correction, and Gaussian smearing of 0.2 eV, extrapolated to zero. Slabs and gases were relaxed in r²SCAN+rVV10. RPBE and rev-vdW-DF2 are single points on the r²SCAN+rVV10 structures and lattice, and of those only rev-vdW-DF2 has dispersion. The cell keeps the untreated lattice, so a modified layer can be strained. Energies have no zero-point, thermal or spin–orbit terms, and none is a barrier. Each slab's energy had a search for lower electronic states, spin-polarised ones included. Each gas is the lowest of a few shapes, in each functional's own lowest spin, which needn't be the measured ground state.", "starting_surface": "Cu₈₀, over 101.4 Å². The slab was cut from the bulk crystal, with 5 atomic layers. The lowest 2 are held at the bulk's places.", "search": "Basin hopping with short anneals, on the learned potentials PET-MAD-XS and PET-MAD-S (1.6), which have no spin, tried 35,025 structures, with the added atoms on the surface, in its bonds and beneath it. The lowest structures on like materials, at a lower coverage (repeated at other sites) and with other added elements were also tried here, first on a learned potential. The surface's own atoms could move, but none was added or lost. A structure didn't count if a molecule had come off (but for a hydride that hydrogen bonds hold), if two like added atoms had bonded, if one lay among the held atoms, or if it stood over 6 Å above the starting top. DFT calculated 18 of them and relaxed 8, with PET-MAD-S choosing the optimiser's steps. DFT ranked them without spin, apart from the few that had a search for lower states. The lowest in this cell needn't be the real surface's form, nor one that it can reach.", "known_errors": "This kind's check against measurements passed for structures, and missed for energies and levels. In r²SCAN+rVV10, 25 bond lengths of adatoms on metals, Si and Ge were off by a mean 1.3% (0.03 Å), and the commonest site was right in all 30 layers, though for I on Ni(100) the lowest structure was a rebuilt one, and not the measured overlayer. It overbound H, O, Cl and I on metals by a mean 12% of the bond to the free atom (0.41 eV in 14 cases, against a mark of 8%), and by 28% in the four with a halogen. On those 14, rev-vdW-DF2 erred by 12% and RPBE by 5%. They take the lowest calculated coverage, which can be below the measured one. In r²SCAN+rVV10, eight changes of a work function, ionisation energy or electron affinity were off by a mean 38% (0.51 eV, against a mark of 25%), and 11 of 12 measured signs were right. The largest error was 87% (2.6 eV), for O on diamond, where the search found a rebuilt layer that the real surface needn't have. Against nine measured enthalpies of reactions among main-group gases, the bare electronic energies were off by a mean 2% (0.16 eV) in r²SCAN+rVV10, 8% in RPBE, 5% in rev-vdW-DF2 and 2% in HSE06. Against four of tungsten's fluorides, which also lack spin–orbit coupling, r²SCAN+rVV10 overbound by a mean 7% (0.9 eV). Removal energies haven't been checked against measurements, and aren't etch rates. They can jump by several eV between coverages, with how well the hole heals. Of about 1,600 whose remaining atoms another calculation also reached, a fifth were over 10% lower with the rest in its lowest known form. RPBE's removal energies can be far below the others'. In one test each on Si, TiN and HfO₂, relaxing the slabs in RPBE at its own volume raised them by 1, 5 and 19% (up to 0.65 eV), which closed under a fifth of that difference. A second search, twice as hard and from another seed, ended over 0.05 eV a cell above or below the first in 3 of 78 plain overlayers, and in 33 of 76 rebuilt layers. Those 33 differed by a median 3% of the mean reaction energy (0.04 eV), and four by over 10%. On the same structures and one k-point, VASP differed from our DFT code by a mean 0.7% in both 173 reaction energies (0.01 eV) and 100 removal energies (0.03 eV). Lower structures can still have been missed. A rebuilt layer's shift of levels depends on the structure that its search ended in, which all the methods share. In 76 such layers a second search moved it by a mean 22% (0.24 eV) in r²SCAN+rVV10, and by up to 2 eV, with a change of sign. It moved 78 plain overlayers' shifts by a mean 4%, and seven of those by 0.05 to 0.5 eV.", "lowest_structure_in_r²SCAN+rVV10": "Back bonds broken in the cell: 8. Added atoms that lie beneath a neighbour: 1. Atoms other than H, N, O, S and halogens that lie over 1.2 Å from the starting places that they best match: 4 Cu (up to 1.3 Å). New bonds among the surface's own atoms: 8 Cu–Cu. A structure with no broken back bond, and no added atom beneath a neighbour, is within 0.01 eV for each added atom, which is too near to rank.", "reaction_energies_eV (negative is downhill)": [{"reaction": "1/2 H₂(g) → H(surface)", "mean_from_the_starting_surface": {"r²SCAN+rVV10": -0.18, "RPBE": 0.06, "rev-vdW-DF2": -0.05}, "methods_on_its_sign": "they disagree, though the two with dispersion agree", "mean_from_12_to_16_in_the_cell": {"r²SCAN+rVV10": 0.01, "RPBE": 0.33, "rev-vdW-DF2": 0.16}}, {"reaction": "H(g) → H(surface)", "mean_from_the_starting_surface": {"r²SCAN+rVV10": -2.51, "RPBE": -2.22, "rev-vdW-DF2": -2.48}, "methods_on_its_sign": "they agree"}], "taking_off_an_atom": {"about": "The energy to take one atom of the surface into the gas, alone or with ligands from within 5 Å. PET-MAD-S ranked up to 12 unlike atoms that have enough within that reach, mostly with only their own and the nearest others, and DFT relaxed what the easiest of those left behind. That had no further search, so each value is an upper bound on its reaction's energy in this cell. A lone atom was taken from a modified site. Bonds and moves are net changes, since a like atom can drop into the hole. Only these products were tried.", "from_this_surface": [{"leaves_as": "Cu(g)", "its_unpaired_electrons_in_r²SCAN+rVV10": 1, "energy_eV": {"r²SCAN+rVV10": 3.95, "RPBE": 2.84, "rev-vdW-DF2": 3.41}, "methods_on_the_sign": "they agree", "bonds_cut": {"Cu–Cu": 7, "Cu–H": 4}, "net_bonds_gained_by_the_rest": {"Cu–H": 3}, "atoms_tried": 12, "largest_move_of_the_rest_Å": 1.61}, {"leaves_as": "CuH(g)", "its_unpaired_electrons_in_r²SCAN+rVV10": 0, "energy_eV": {"r²SCAN+rVV10": 3.49, "RPBE": 2.23, "rev-vdW-DF2": 2.85}, "methods_on_the_sign": "they agree", "bonds_cut": {"Cu–Cu": 7, "Cu–H": 4}, "net_bonds_gained_by_the_rest": {"Cu–H": -3}, "its_ligands": "It had 1 of its 1 ligand already.", "atoms_tried": 12, "largest_move_of_the_rest_Å": 1.97}], "from_the_starting_surface": [{"leaves_as": "Cu(g)", "its_unpaired_electrons_in_r²SCAN+rVV10": 1, "energy_eV": {"r²SCAN+rVV10": 4.73, "RPBE": 3.5, "rev-vdW-DF2": 4.13}, "methods_on_the_sign": "they agree", "bonds_cut": {"Cu–Cu": 8}, "atoms_tried": 1, "largest_move_of_the_rest_Å": 0.03}]}, "the_modified_layer": {"about": "All in r²SCAN+rVV10, as means over each group. For the surface's own atoms, two numbers are the values before and after the modification. Bonds are judged by distance. A back bond joins two of the starting surface's atoms, other than H and terminal groups, and counts as broken once it's 25% longer or another atom has gone into it. ICOHP (more negative for a stronger covalent bond, and not a bond energy) and the bond order ICOBI come from our DFT code's own, still provisional projection, and compare only between bonds of the same elements. Bader's charges are left out where their basins are in doubt. Löwdin's depend on the projection, and show only trends.", "added_atoms": [{"atoms": "8 H, bonded to 3 Cu", "height_over_those_Å": 0.81, "Bader_charge_e": -0.31, "Löwdin_charge_e": -0.39, "H–Cu": {"length_Å": 1.71, "range_Å": [1.67, 1.83], "ICOHP_eV": -1.33, "ICOBI": 0.17}}, {"atoms": "5 H, bonded to 4 Cu", "height_over_those_Å": 0.52, "Bader_charge_e": -0.3, "Löwdin_charge_e": -0.39, "H–Cu": {"length_Å": 1.858, "range_Å": [1.71, 2.02], "ICOHP_eV": -1.02, "ICOBI": 0.12}}, {"atoms": "1 H, bonded to 2 Cu", "height_over_those_Å": 1.04, "Bader_charge_e": -0.3, "Löwdin_charge_e": -0.37, "H–Cu": {"length_Å": 1.631, "ICOHP_eV": -1.91, "ICOBI": 0.26}}, {"atoms": "1 H, bonded to 5 Cu", "height_over_those_Å": 0.46, "Bader_charge_e": -0.31, "Löwdin_charge_e": -0.38, "H–Cu": {"length_Å": 1.931, "range_Å": [1.75, 2.18], "ICOHP_eV": -0.88, "ICOBI": 0.11}}, {"atoms": "1 H, bonded to 6 Cu, with at least one of those over 0.6 Å above it", "height_over_those_Å": 0.01, "Bader_charge_e": -0.29, "Löwdin_charge_e": -0.39, "H–Cu": {"length_Å": 1.849, "range_Å": [1.81, 1.89], "ICOHP_eV": -0.85, "ICOBI": 0.09}}], "lowest_and_highest_added_atom_over_the_starting_top_Å": [-1.64, 1.26], "mean_distance_to_the_nearest_like_added_atom_Å": {"H": 2.53}, "the_surface's_atoms": [{"atoms": "6 Cu, bonded to 1 H of the added atoms", "rise_Å": 0.07, "Bader_charge_e": [0.02, 0.06], "change_of_Löwdin_charge_e": 0.05, "back_bonds_an_atom": {"before": 12.0, "kept": 12.0}, "kept_back_bonds": {"to": "Cu", "length_Å": [2.51, 2.566], "ICOHP_eV": [-0.8, -0.73], "ICOBI": [0.103, 0.095]}}, {"atoms": "3 Cu, bonded to 2 H of the added atoms", "rise_Å": 0.1, "Bader_charge_e": [-0.01, 0.17], "change_of_Löwdin_charge_e": 0.21, "back_bonds_an_atom": {"before": 9.3, "kept": 9.3, "new": {"Cu": 0.7}}, "kept_back_bonds": {"to": "Cu", "length_Å": [2.503, 2.571], "ICOHP_eV": [-0.86, -0.69], "ICOBI": [0.118, 0.096]}}, {"atoms": "11 Cu, bonded to 3 H of the added atoms", "rise_Å": 0.25, "Bader_charge_e": [-0.02, 0.29], "change_of_Löwdin_charge_e": 0.38, "back_bonds_an_atom": {"before": 8.0, "kept": 7.3, "broken": 0.7, "new": {"Cu": 1.3}}, "kept_back_bonds": {"to": "Cu", "length_Å": [2.501, 2.589], "ICOHP_eV": [-0.93, -0.63], "ICOBI": [0.131, 0.094]}}, {"atoms": "3 Cu, bonded to 4 H of the added atoms", "rise_Å": 0.18, "Bader_charge_e": [-0.02, 0.31], "change_of_Löwdin_charge_e": 0.41, "back_bonds_an_atom": {"before": 8.0, "kept": 8.0}, "kept_back_bonds": {"to": "Cu", "length_Å": [2.499, 2.615], "ICOHP_eV": [-0.91, -0.5], "ICOBI": [0.129, 0.078]}}], "broken_back_bonds_in_the_cell": 8}, "levels_eV": {"work_function_before_and_after": {"r²SCAN+rVV10": [4.59, 4.77], "RPBE": [4.34, 4.51], "rev-vdW-DF2": [4.76, 4.89]}, "its_change": {"r²SCAN+rVV10": 0.18, "RPBE": 0.17, "rev-vdW-DF2": 0.13}}, "other_structures": {"others_that_r²SCAN+rVV10_relaxed_to_within_0.01_to_0.2_eV_a_cell": 6, "some_with_other_sites_or_bonds (which needn't be the next lowest)": [{"r²SCAN+rVV10_energy_above_this_one_eV_a_cell": 0.01, "added_atoms": "8 H bonded to 3 Cu; 8 H bonded to 5 Cu. Broken bonds of the surface's own: 0. New ones: 8."}, {"r²SCAN+rVV10_energy_above_this_one_eV_a_cell": 0.03, "added_atoms": "12 H bonded to 3 Cu; 4 H bonded to 4 Cu. Broken bonds of the surface's own: 0. New ones: 4."}, {"r²SCAN+rVV10_energy_above_this_one_eV_a_cell": 0.1, "added_atoms": "16 H bonded to 3 Cu. Broken bonds of the surface's own: 0."}]}, "structure": {"about": "Relaxed in r²SCAN+rVV10, in Cartesian Å, and without its 32 deepest atoms.", "cell": [[10.07, 0.0, 0.0], [0.0, 10.07, 0.0], [0.0, 0.0, 27.0]], "added": ["H 10.06 1.50 10.34", "H 1.22 5.36 10.22", "H 3.74 5.29 10.21", "H 6.30 5.30 10.20", "H 8.81 5.34 10.20", "H 5.02 7.79 10.17", "H 2.49 7.83 10.16", "H 10.05 8.01 10.15", "H 7.55 7.83 10.14", "H 2.43 2.72 9.73", "H 7.58 2.64 9.72", "H 5.01 2.65 9.70", "H 2.40 0.14 9.41", "H 5.09 0.11 9.34", "H 7.77 0.07 9.32", "H 1.23 1.29 7.45"], "others": ["Cu 10.05 6.29 9.53", "Cu 5.01 6.17 9.52", "Cu 2.49 6.23 9.52", "Cu 7.54 6.23 9.51", "Cu 1.26 1.43 9.33", "Cu 8.83 1.42 9.27", "Cu 3.80 1.33 9.24", "Cu 3.78 8.45 9.23", "Cu 1.27 8.56 9.23", "Cu 6.31 1.36 9.23", "Cu 6.26 8.47 9.22", "Cu 8.78 8.58 9.22", "Cu 3.76 3.88 9.21", "Cu 6.28 3.89 9.21", "Cu 1.26 4.00 9.17", "Cu 8.79 3.97 9.15", "Cu 2.53 10.01 7.51", "Cu 7.58 10.05 7.49", "Cu 5.05 10.01 7.48", "Cu 10.05 10.03 7.47", "Cu 10.05 2.60 7.38", "Cu 2.54 2.58 7.36", "Cu 7.56 2.55 7.35", "Cu 5.04 2.54 7.34", "Cu 10.07 5.07 7.31", "Cu 10.07 7.55 7.30", "Cu 5.03 5.02 7.29", "Cu 2.51 7.51 7.29", "Cu 7.55 7.52 7.28", "Cu 5.03 7.49 7.28", "Cu 2.53 5.06 7.28", "Cu 7.53 5.05 7.27", "Cu 6.30 1.23 5.63", "Cu 3.79 1.23 5.63", "Cu 8.80 1.25 5.61", "Cu 3.77 8.84 5.60", "Cu 6.30 8.83 5.59", "Cu 1.26 1.25 5.58", "Cu 8.81 8.84 5.58", "Cu 1.26 8.83 5.58", "Cu 8.82 3.77 5.55", "Cu 3.77 3.76 5.54", "Cu 6.30 3.76 5.54", "Cu 1.26 3.78 5.54", "Cu 1.25 6.30 5.54", "Cu 8.81 6.30 5.54", "Cu 6.29 6.29 5.53", "Cu 3.78 6.29 5.52"]}, "second_search": {"method": "A random sample of series was searched again, twice as hard and from another seed, with the same DFT. The rest of this record is the first search's.", "lowest_structure_in_r²SCAN+rVV10": "The added atoms lie on the surface, and break none of its back bonds.", "mean_energy_of 1/2 H₂(g) → H(surface), eV": {"r²SCAN+rVV10": -0.18, "RPBE": 0.04, "rev-vdW-DF2": -0.07}, "change_of_the_work_function_eV": {"r²SCAN+rVV10": 0.17, "RPBE": 0.16, "rev-vdW-DF2": 0.12}}, "run_times": ["r²SCAN+rVV10 relaxation of the starting surface in our DFT code, with other functionals' single points (80 atoms): 1,246 s on 16 vCPUs (AMD EPYC).", "r²SCAN+rVV10 relaxations of a gas in our DFT code, with other functionals' single points, 4 runs (1 to 2 atoms): 29 to 164 s each on 8 vCPUs (AMD EPYC).", "relaxations with the treatment undone, on the learned potential PET-MAD-S (1.6): 47 s on 32 vCPUs (AMD EPYC 9755).", "r²SCAN+rVV10 relaxations of the surfaces that products leave behind, in our DFT code, with other functionals' single points, 2 runs (79 to 94 atoms): 640 to 4,216 s each on 32 vCPUs (AMD EPYC, AMD EPYC 9755).", "basin hopping on the learned potentials PET-MAD-XS and PET-MAD-S (1.6), 4 runs (96 atoms): 1,819 to 3,953 s each on 16 vCPUs (AMD EPYC).", "r²SCAN+rVV10 relaxations of a coverage's candidates in our DFT code, with other functionals' single points, 4 runs (96 atoms): 1,674 to 3,871 s each on 32 vCPUs (AMD EPYC 9755, Intel Xeon, Intel Xeon 6975P-C).", "relaxations with a learned potential, and not DFT, 3 runs (96 atoms): 2 to 5 s each on one shared H100."]}